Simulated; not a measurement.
{"formula": "Cu2NiInS4", "space_group": "I-42m", "property": "Bader charges", "method": {"name": "r²SCAN, with Bader's analysis of the density", "program": "our DFT code", "known_error": "In our tests on over 100 crystals, our DFT code's and VASP's mean charges of an element differed by 0.01 e in the median, and by about 0.3 e at most, in perchlorates, where our DFT code's match a calculation with all the electrons."}, "notes": ["A Bader charge is not an oxidation state: in a salt it's usually smaller, and in an alloy it also counts how the atoms share the space.", "Our own script averages the atoms' charges, and gives any maximum of the density on a bond between two like atoms of a non-metal or metalloid to those atoms.", "Electrons between the atoms, as in an electride, count as an atom's unless the density has a maximum there.", "The remaining notes are on the crystal's structure and ground state.", "Without a U, r²SCAN can turn an insulating sulfide or selenide with moments into a metal, as r²SCAN did GaV₄S₈ in our tests, though most such metals had no gap in HSE06 either.", "r²SCAN can give a metal moments that are too large, or that the real one lacks, and can choose the wrong order."], "caution": "The crystal's structure or ground state is in some doubt; see the notes after the results.", "structure": {"cell": {"a": 5.369, "c": 10.554}, "sites": [["Cu", "4d", 0, 0.5, 0.25], ["Ni", "2a", 0, 0, 0], ["In", "2b", 0, 0, 0.5], ["S", "8i", 0.2281, 0.2281, 0.1321]], "relaxed_in": "r²SCAN", "starting_structure": "a calculated one from the Alexandria database"}, "values": {"mean_charges_e": {"Cu": 0.59, "Ni": 0.74, "In": 1.31, "S": -0.81}, "mean_basin_volumes_Å3": {"Cu": 13.3, "Ni": 12.5, "In": 18.4, "S": 23.7}}, "ground_state": {"method": "r²SCAN", "program": "our DFT code", "energy_above_hull_meV_per_atom": 23, "magnetic_order": "antiferromagnetic"}, "notes_on_the_results": {"notes": ["The remaining notes are on the crystal's structure and ground state.", "The Ni ions lie on a symmetry axis and, by a rough count from the net moment, may have their d level partly filled. Uniform strains that split it led to no clearly lower state, but no run started from a Jahn–Teller distortion that alternates from ion to ion. So r²SCAN could have missed a gap that needs such a distortion, or an order of the orbitals or charges."]}, "run_times": {"this_property": ["Our DFT code, r²SCAN single point with Bader charges (16 atoms, 294 k-points, spin-polarised): 37 s on 16 vCPUs (AMD EPYC)."]}}